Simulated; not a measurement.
{"formula": "Sr3AgN", "space_group": "Pm-3m", "property": "optical response and colour of a metal", "method": {"name": "r²SCAN+rVV10", "program": "dft", "known_error": "In our tests on 21 metals, its reflectance near 633 nm missed the measured one by 4 percentage points in the median, but by 19 to 28 in copper, TiN and AuAl₂, and in an earlier test by 38 in VN."}, "notes": ["The spectrum is that of independent particles, without local fields or spin–orbit coupling. The free electrons' damping isn't calculated, but taken as 0.1 eV. The transitions between bands are smeared by 0.1 eV, and their lifetimes, which would smooth peaks and dips, are left out.", "A reflectance is a flat surface's at normal incidence, and the colour is that of its mirror reflection in daylight. They and ε are means over polarisations. The film is free-standing and has that mean ε, and the sunlight is AM1.5G. The sphere is far smaller than the wavelength, and a value for a range is a mean over photon energy. The dip is the lowest clear local minimum from 390 to 750 nm, and its place is only rough.", "r²SCAN+rVV10 puts the filled d bands of Ag too high, so any transitions from them begin too low, in a true metal by some tenths of an eV.", "The lowest plasmon is taken as the first energy at which ε₁ rises through zero with an ε₂ under 2, or under 5 if that zero is sharp. The strongest peak of energy loss can lie far higher."], "structure": {"cell": {"a": 5.195}, "sites": [["Sr", "3c", 0, 0.5, 0.5], ["Ag", "1a", 0, 0, 0], ["N", "1b", 0.5, 0.5, 0.5]], "relaxed_in": "r²SCAN+rVV10", "starting_structure": "a calculated one from the Alexandria database"}, "values": {"unscreened_plasma_energy_of_free_electrons_eV": 3.32, "lowest_plasmon_eV": 4.35, "interband_onset_eV": null, "width_of_clear_window_above_plasmon_eV": 0.0, "reflectance_percent": {"450 nm": 27, "550 nm": 21, "633 nm": 18, "650 nm": 17}, "permittivity_at_633_nm": {"ε1": 2.2, "ε2": 3.6}, "dip_in_reflectance": {"wavelength_nm": 660, "reflectance_percent": 17}, "interband_ε2": {"0.5 eV": 33, "0.75 eV": 10, "1 eV": 5.6, "1.25 eV": 3.6, "1.5 eV": 2.8, "2 eV": 3.7, "3 eV": 9.3, "5 eV": 3.1}, "colour_CIELAB": {"L*": 53, "a*": 1, "b*": -10, "C*": 10}, "sunlight_absorbed_by_an_opaque_piece_percent": 56, "daylight_through_a_10_nm_film_percent": 64, "absorption_of_a_small_sphere_in_water_um2_per_um3": {"400 to 700 nm": 19, "700 to 1350 nm": 25}, "mean_interband_ε2_from_800_to_2500_nm": 7.9}, "ground_state": {"method": "r²SCAN+rVV10", "program": "dft", "energy_above_hull_meV_per_atom": 80, "magnetic_order": "none"}, "notes_on_the_results": {"notes": ["The mean ε₁ first rises through zero at 1.71 eV, but with an ε₂ of 3.0 that is too damped to count as a plasmon. With such a loss a zero counts only if its width is under a fifth of its energy, and this one's width is 0.62 eV. The lowest zero that is sharp, or has little loss, is the plasmon at 4.35 eV.", "Up to 8 eV, the mean ε₂ of the transitions between bands has local peaks of 9.5 at 3.0 eV, 3.9 at 5.5 eV and 2.9 at 6.7 eV. It is already over 1 at 0.3 eV, the lowest energy that is looked at, so no onset is given. It is over 1 at the plasmon, so no clear window, in which it would stay under 1, opens there.", "Between 0.5 and 5 eV, a small sphere of it in water absorbs with its most prominent peak at 4.00 eV, where its cross-section for each volume is 97 μm² per μm³ and ε is −1.5 + 3.0i. The sphere's plasmon needs ε₁ near −3.5 and a small ε₂."]}, "run_times": {"this_property": ["r²SCAN+rVV10 single point with independent-particle optics (5 atoms, 500 k-points, 82 bands, k·p interpolation between the k-points): 28 s on 4 vCPUs (AMD EPYC)."]}}